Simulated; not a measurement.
{"formula": "Ba4MnP4", "space_group": "P4_2/nmc", "property": "magnetic moments under pressure", "method": {"name": "r²SCAN+rVV10, from cells of slightly less and more volume with the shape and atoms relaxed, at 0 K", "program": "dft", "known_error": "In our tests of r²SCAN on three strongly magnetic metals, the net moment's fall with pressure was within 12% of the measured one in two of them, but three times too small in YFe₂, and in 29 crystals whose d ln m/d ln V was 1 or more, another meta-GGA found no magnetic order in half, and typically differed by a factor of two in the rest."}, "notes": ["The remaining notes are on the crystal's structure and ground state.", "r²SCAN+rVV10 can give a metal moments that are too large, or that the real one lacks, and can choose the wrong order."], "values": {"log_moment_slope_with_log_volume": 0.73, "hydrostatic_bulk_modulus_GPa": 42.4}, "structure": {"origin_choice": 2, "cell": {"a": 9.157, "c": 6.666}, "sites": [["Ba", "8g", 0.25, 0.0219, 0.5752], ["Mn", "2a", 0.75, 0.25, 0.75], ["P", "8g", 0.25, 0.5343, 0.0641]], "relaxed_in": "r²SCAN+rVV10", "starting_structure": "a calculated one from the Alexandria database"}, "ground_state": {"method": "r²SCAN+rVV10", "program": "dft", "energy_above_hull_meV_per_atom": 128, "magnetic_order": "ferromagnetic"}, "notes_on_the_results": {"notes": ["With 2% less and more volume (steps of 0.02 in ln V), and the shape and atoms relaxed, in the same magnetic order, the pressure changes by +0.89 and −0.81 GPa, which is a bulk modulus of 42.4 GPa. Each 1% of volume changes a by 0.34% and c by 0.32%.", "The integral of the spin density's size, which is 0.50 μB per atom, changes by −1.48% when squeezed and by +1.44% when stretched, so d ln m/d ln V is 0.73. The net moment doesn't change."]}, "run_times": {"this_property": ["r²SCAN+rVV10 relaxation in a fixed cell, 5 runs (18 atoms, 160 k-points, spin-polarised): from 41 s (2 steps) to 89 s (3 steps) on 16 vCPUs (Intel Xeon), summing to 4.9 min."]}}